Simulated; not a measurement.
{"formula": "AcCoIrO6", "space_group": "P312", "property": "effective masses", "method": {"name": "r²SCAN+U without spin–orbit coupling or phonons, as the bare bands' conductivity masses, averaged over each edge's carriers at 300 K", "program": "The DFT code and BoltzTraP2 26.3.1"}, "notes": ["A carrier's mass is the harmonic mean over directions.", "The distance to the next band is the least at one k-point, among the states within 0.1 eV of the edge.", "Spin–orbit coupling on its heavy atoms can change the masses markedly.", "The moments are held in their order, which a real crystal may have lost at 300 K. Another order, even of nearly the same energy, can halve or double a heavy mass.", "Values are capped at 50 mₑ. A heavier mass is only rough, and the interpolation's noise can make it far too light.", "These masses can depend strongly on the U, and with the same U two codes differed by a quarter in one of our tests. Real carriers in such a crystal may hop as small polarons, which are left out.", "The remaining notes are on the crystal's structure and ground state.", "The magnetic orders were compared without spin–orbit coupling, which is strong on Ir, and can change which is lowest.", "r²SCAN+U can choose the wrong magnetic order, or give one to a crystal that really has none."], "caution": "Some of these results are doubtful; see the notes after them.", "values": {"electron_mass_mₑ": 3.6, "electron_masses_by_direction_mₑ": {"in the ab plane": 2.4, "along c": "over 50"}, "electron_density_of_states_mass_mₑ": 3.9, "effective_density_of_conduction_states_at_300_K_per_cm3": 2e+20, "distance_to_the_next_conduction_band_of_its_spin_eV": 0.43, "hole_mass_mₑ": 7.4, "hole_masses_by_direction_mₑ": {"in the ab plane": 7.6, "along c": 7.0}, "hole_density_of_states_mass_mₑ": 9.9, "effective_density_of_valence_states_at_300_K_per_cm3": 7.8e+20, "distance_to_the_next_valence_band_of_its_spin_eV": 0.09}, "structure": {"cell": {"a": 5.078, "c": 5.385}, "sites": [["Co", "1a", 0, 0, 0], ["Ac", "1d", "1/3", "2/3", 0.5], ["Ir", "1e", "2/3", "1/3", 0], ["O", "6l", 0.3295, 0.0401, 0.8027]], "relaxed_in": "r²SCAN+U (U = 2.3 eV on Co)", "starting_structure": "a calculated one from the Alexandria database"}, "ground_state": {"method": "r²SCAN+U", "program": "dft", "energy_above_hull_meV_per_atom": 1, "magnetic_order": "antiferromagnetic"}, "notes_on_the_results": {"notes": ["Electrons: 2.43 mₑ in the ab plane and 470 along c, with a harmonic mean of 3.64. Their density-of-states mass, with all bands and valleys, is 3.93 mₑ. At the edge's own wavevector, the next band of its spin lies 0.48 eV higher. Among the states within 0.1 eV of the edge, that vertical distance falls to about 0.43 eV.", "The gap of these bands, 0.46 eV, is well under HSE06's, 1.59, but HSE06 can overstate the gaps of such compounds, so either may be the nearer.", "The real crystal may be a metal, without these band edges.", "The magnetic cell is twice as large as the crystal's primitive cell. That folds the bands, so the next band can be the same one, brought from another wavevector.", "The remaining notes are on the crystal's structure and ground state.", "The crystal has moments on Ir, which has no U, and in our tests on such compounds the gap in r²SCAN+U was typically a third of HSE06's."], "on_the_method": {"known_error": "We have no test on magnets or on bands as narrow as its electrons' and holes', whose masses depend strongly on the functional and the U, and whose real carriers often hop as small polarons."}}, "run_times": {"this_property": ["r²SCAN+U single point with band energies, 5 runs (18 atoms, 256 k-points, spin-polarised): from 49 s (bands at 1 k-point) to 2.5 min (bands at 163 k-points) on 16 vCPUs, summing to 7.7 min.", "BoltzTraP2, band interpolation and Boltzmann transport (18 atoms, 12 bands, 158 irreducible k-points): 7 s on 4 vCPUs (AMD EPYC).", "Together these used 2.1 vCPU-hours."]}}